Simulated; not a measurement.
{"material": "amorphous Ge₄₅Sb₁₈Se₃₇", "nominal_atomic_percent": {"Ge": 45.0, "Sb": 18.0, "Se": 37.0}, "how_its_cells_were_made": "A learned potential (a NEP) cooled 6 melts of about 100 atoms (starting temperature 1200 K) at 0.7 K/ps, under 0.3 GPa, and another, PET-MAD, annealed them. VASP, in r²SCAN+rVV10 without spin, then relaxed each glass's atoms and volume at 0 K. The melts were cooled under a load, which was chosen to bring six trial glasses near their measured densities. So fast a quench leaves more disorder than a real glass has, and the composition may really crystallise or unmix.", "cell": "Number 2 of 6. One cell's values scatter about the glass's.", "atoms_in_the_cell": {"Ge": 45, "Sb": 18, "Se": 37}, "structure": {"method": "A learned potential's quench, last relaxed in r²SCAN+rVV10 by our DFT code.", "cubic_cell_side_angstrom": 13.923, "positions_angstrom": {"Ge": [[5.45, 0.07, 0.35], [0.31, 1.66, 11.2], [2.57, 11.4, 13.89], [3.6, 4.94, 3.58], [11.56, 10.68, 4.38], [7.21, 6.25, 9.86], [13.82, 6.93, 3.22], [3.99, 11.69, 2.02], [13.82, 10.9, 3.25], [0.9, 11.89, 6.61], [10.72, 12.54, 0.59], [3.02, 10.54, 6.98], [1.7, 13.62, 10.4], [2.13, 3.26, 5.88], [9.08, 9.95, 9.62], [10.81, 5.8, 1.2], [8.28, 10.67, 11.89], [0.34, 11.88, 0.98], [3.83, 12.53, 11.54], [4.84, 10.72, 4.15], [3.78, 11.01, 9.36], [12.02, 4.82, 13.2], [1.65, 13.88, 7.91], [0.71, 6.46, 0.87], [5.68, 3.06, 10.48], [8.35, 4.41, 3.4], [3.96, 0.87, 7.88], [7.07, 8.54, 8.97], [6.78, 1.28, 2.13], [0.48, 1.96, 7.16], [13.08, 2.56, 9.16], [13.23, 6.03, 11.36], [5.78, 10.4, 12.37], [12.01, 0.67, 0.85], [10.83, 1.96, 2.62], [10.46, 6.12, 9.07], [11.26, 0.31, 6.36], [12.14, 1.24, 12.39], [7.98, 8.11, 0.67], [10.09, 12.03, 2.96], [1.41, 3.51, 12.46], [3.96, 8.4, 1.45], [9.94, 0.23, 4.2], [11.26, 8.45, 9.09], [7.36, 4.78, 7.95]], "Sb": [[3.94, 8.53, 5.38], [11.29, 4.44, 3.42], [13.06, 8.51, 6.92], [11.01, 13.43, 10.67], [8.85, 13.2, 12.62], [8.99, 12.06, 7.91], [5.78, 12.79, 8.39], [7.58, 11.18, 3.62], [10.5, 8.16, 4.31], [5.35, 4.35, 13.75], [11.82, 8.18, 1.81], [7.75, 8.31, 3.3], [13.44, 5.78, 5.73], [10.58, 1.65, 8.67], [7.36, 0.54, 4.65], [12.02, 11.67, 6.9], [6.58, 7.89, 6.4], [1.62, 9.66, 10.44]], "Se": [[0.39, 0.34, 1.29], [3.86, 0.12, 2.32], [5.65, 3.48, 2.38], [9.21, 5.81, 11.07], [13.91, 3.92, 0.52], [5.85, 8.1, 13.48], [3.52, 2.27, 9.8], [5.07, 9.09, 10.19], [0.09, 11.71, 10.46], [8.13, 2.88, 5.36], [1.03, 12.68, 4.36], [5.56, 5.46, 6.61], [9.6, 9.34, 13.42], [1.3, 8.25, 8.27], [8.4, 10.33, 6.11], [7.19, 2.54, 8.74], [9.53, 5.33, 7.04], [2.02, 5.56, 6.53], [6.29, 11.62, 0.98], [3.37, 2.63, 13.4], [1.76, 3.34, 3.53], [4.29, 12.32, 5.8], [4.31, 2.31, 6.01], [12.73, 5.06, 9.15], [12.88, 1.73, 5.37], [1.68, 5.66, 11.4], [12.56, 8.33, 11.16], [5.17, 5.42, 10.75], [8.77, 2.65, 1.52], [12.44, 11.23, 13.52], [1.27, 8.94, 3.62], [10.75, 3.16, 12.08], [6.04, 13.55, 10.86], [2.32, 9.0, 13.65], [6.86, 2.61, 12.5], [8.52, 5.8, 0.41], [3.13, 5.99, 1.3]]}}, "density": {"method": "The volume that VASP's r²SCAN+rVV10 gave after the learned potential's quench.", "known_error": "It was about 4% under the measured density in 32 chalcogenide glasses and films.", "g_per_cm3": 5.16}, "thermal_conductivity": {"method": "Calculated by the harmonic theory of Allen and Feldman, in r²SCAN+rVV10 without spin, by our plane-wave PAW DFT code. That relaxed the cell's atoms again at its volume, to 0.003 eV/Å, and found its force constants by perturbation theory, at 300 eV and Γ. They were interpolated to 4×4×4 wavevectors. The long-ranged forces of the Born charges are left out in this cell, where the filled and empty levels at that k-point, which may be a defect's, lie within 0.5 eV, and the levels there are smeared by 0.05 eV. A mode's diffusivity sums its couplings to the others by the heat flux, and we gave that sum's delta function a Gaussian's standard deviation of 0.41 meV, which is four spacings of the lower half of the modes. The modes have Bose–Einstein statistics, and the structure is frozen at every temperature. Anharmonicity, the long free paths of sound waves, any electrons' heat and a film's interfaces are left out.", "known_error": "It usually reads low, and it failed its check on changes. For about 35 chalcogenide glasses and films at room temperature, it gave a median of about 0.75 of the measured value, and 0.6 to 1.15 for eight in ten. Most bulk selenides read about 0.7, as did Ge₂Sb₂Te₅, the best-measured film, while one laboratory's films and two Te-rich glasses mostly read high. It followed the changes among bulk Ge–Ga–Se glasses, but among like tellurides it did worse than assuming none. Other temperatures are unchecked, and many such glasses soften or crystallise below 600 K.", "at_300_k_w_per_m_k": 0.192, "along_x_y_and_z_at_300_k_w_per_m_k": [0.197, 0.178, 0.2], "by_temperature_w_per_m_k": {"100 K": 0.173, "150 K": 0.184, "200 K": 0.188, "250 K": 0.191, "300 K": 0.192, "400 K": 0.193, "500 K": 0.194, "600 K": 0.194}}, "run_times": ["r²SCAN+rVV10 relaxation, perturbation theory and Allen–Feldman sums in our DFT code (100 atoms): 924 s on 16 vCPUs (AMD EPYC)."]}